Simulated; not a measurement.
{"subject": "Diffusion of one V adatom on TiN(111), with a full layer of O in the places of the next N", "series": ["Adatoms on TiN(111), with a full layer of O in the places of the next N, in which the adatom changes"], "substrate": "The cell has Ti₄₈N₃₆O₂₄ and one adatom, in 10.35 × 10.35 Å at 120°, and is 24.7 Å high. The slab was cut from the bulk crystal, with 7 atomic layers, of which 4 are Ti. The lowest 3 are held at the bulk's places. A held layer of O covers its back. Its lattice constants are r²SCAN+rVV10's. The full, ordered layer is an idealised ending. The clean slab was relaxed in each semilocal method, also from one random shake, which found nothing lower by over 0.02 eV.", "method": {"r²SCAN+rVV10": "Plane-wave PAW in the DFT code, with a cutoff of 570 eV (the middle of a smooth one), 3 × 3 k-points centred on Γ, Gaussian smearing of 0.15 eV extrapolated to zero, and a dipole correction. Spin is collinear, with a free moment. Each site and saddle is converged to 0.03 eV/Å on DFT's own forces, and each saddle's DFT curvature along its path is negative or nearly zero, unless a doubt says otherwise. Forces had an SCF tolerance of 1e-6 eV an atom, which is looser than the default. Each energy had the default, and the program's search for lower electronic states.", "rev-vdW-DF2": "Converged in the same way in the same cell, with a cutoff of 510 eV. Its points began at r²SCAN+rVV10's, and it had no search of its own for other sites or paths.", "RPBE": "Converged in the same way in the same cell, with a cutoff of 510 eV. Its points began at r²SCAN+rVV10's, and it had no search of its own for other sites or paths.", "search": "The learned potential PET-MAD-S v1.6.0 and then PET-OMat-S v1.0.0, corrected to this case's 19 r²SCAN+rVV10 points, proposed the structures. From 6 unlike places it found 2 sites and traced 2 paths between sites. Exchange with the surface's atoms isn't covered. Every energy here is DFT's, but which sites a saddle joins, and the stability of each point in other directions, rest on that corrected potential.", "left_out": "The energies have no zero-point or thermal part, and no spin–orbit coupling. The cell is neutral, and the surface has no defects but those named."}, "known_errors": ["Against 87 measured barriers on flat faces, mostly of metals, r²SCAN+rVV10's median error is 26% (0.08 eV), more often too high than too low, which misses our mark of 20%. Between cases that share an adatom or a substrate and differ by over 0.1 eV, it has the right order in 169 of 186 pairs, with a mean error of 47% of the mean difference. The measurements have errors too, and those of different laboratories sometimes differ severalfold. Only 9 of them aren't on metals (Ge(001), Si(001), TiO2(110), graphene), and there the median error is 31% (0.09 eV), or 26% in PBEsol.", "Against 26 measured adsorption energies of metal atoms, nearly all on metals, r²SCAN+rVV10's median error is 26% (0.53 eV; always guessing the measured median gives 15%), and it binds too strongly in 21. That misses our mark of 10%.", "A harder search from other starts, begun on another potential, was made for 19 random cases of this sort (4 slower ones, on the less symmetric faces above all, had not ended, and may do worse). It changed 1 of 18 barriers by over 0.03 eV (+0.12 eV), and 3 more had a value in only one of the searches. Rearranged structures are only met by chance, and it met one over 0.1 eV below the usual search's lowest in 4 of those cases. In one its lowest site was 0.1 eV (3%) lower.", "Thicker or wider slabs of this sort weren't tried with an adatom."], "meanings": "An adsorption energy is from the clean slab and the free atom, and is negative where the atom binds. A barrier for hopping is the highest saddle on the lowest route that was found from the adatom's lowest site to a copy of it, less that site's energy. A structure counts as rearranged, and not as a site, if an atom of the slab has left its place, or if the adatom lies over 2 Å below where it would touch the slab from above (by covalent radii).", "energies_eV": {"barrier for hopping, in the easiest direction": {"r²SCAN+rVV10": 0.778, "rev-vdW-DF2": 1.027, "RPBE": 0.823}, "adsorption energy": {"r²SCAN+rVV10": -4.242, "rev-vdW-DF2": -4.651, "RPBE": -3.785}}, "agreement_between_methods": ["The barrier for hopping spans 0.249 eV among these 3 methods, or 28% of their mean size.", "The adsorption energy spans 0.866 eV among these 3 methods, or 20% of their mean size.", "They agree on the sign of each energy that more than one of them gives."], "rates_per_second": {"about": "At 25, 100, 250 and 400 °C, for crossing one copy of that saddle from the site that its barrier counts from, by transition-state theory with no tunnelling or recrossing. Every method takes r²SCAN+rVV10's prefactors, which treat the adatom alone, on a held slab, as a quantum harmonic oscillator. The prefactors haven't been checked against measurements, and an error of 0.1 eV in a barrier changes a rate 49-fold at 25 °C and 5.6-fold at 400 °C.", "hopping, in the easiest direction": {"prefactor": "5.6e12, 5.5e12, 5.5e12, 5.5e12 (from vibrations of 6.5, 7.3 and 7.3 THz at the site, and 7.7 and 8.4 THz across the saddle)", "r²SCAN+rVV10": "3.9e-1, 1.7e2, 1.8e5, 8.2e6", "rev-vdW-DF2": "2.4e-5, 7.4e-2, 7.0e2, 1.1e5", "RPBE": "6.8e-2, 4.2e1, 6.5e4, 3.8e6", "fastest_over_slowest": "1.6e4, 2.3e3, 2.5e2, 73"}}, "routes_in_r²SCAN+rVV10": {"barrier for hopping, in the easiest direction": "Routes of this height span the whole plane. On the corrected potential one of them has 2 moves, of 1.7 and 1.7 Å, and advances by (2.6, 1.5) Å."}, "sites_and_saddles_in_r²SCAN+rVV10": {"lowest site": {"nearest_neighbours_A": "3 O at 1.96, 3 Ti at 2.84", "height_over_the_clean_slab's_outermost_atom_A": 1.17, "most_displaced_atom_of_the_slab": "O, by 0.16 Å", "adatom's_Bader_charge_e": 1.44, "adatom's_Hirshfeld_moment_muB": 2.56, "cell's_moment_muB": 2.44, "change_in_the_work_function_eV": -1.44, "atoms_around_the_adatom_A": "V 0.00 0.00 0.00; O -1.67 0.00 -1.02; O 0.84 -1.45 -1.02; O 0.84 1.45 -1.02; Ti -0.89 1.54 -2.21; Ti -0.89 -1.54 -2.21; Ti 1.78 0.00 -2.21; N 0.00 0.00 -3.35; O -1.72 2.98 -1.15; O -1.72 -2.98 -1.15; O 3.45 0.00 -1.15; Ti -3.43 0.00 -2.09; Ti 1.71 2.97 -2.09; Ti 1.71 -2.97 -2.09"}, "saddle of the hop": {"energy_over_the_lowest_site_eV": 0.778, "nearest_neighbours_A": "2 O at 1.92, 1 Ti at 2.64", "height_over_the_clean_slab's_outermost_atom_A": 1.35, "most_displaced_atom_of_the_slab": "Ti, by 0.24 Å", "adatom's_Bader_charge_e": 1.38, "adatom's_Hirshfeld_moment_muB": 2.82, "cell's_moment_muB": 3.0, "change_in_the_work_function_eV": -1.61, "adatom's_rough_share_of_the_motion_along_the_path": 0.88, "atoms_around_the_adatom_A": "V 0.00 0.00 0.00; O 1.30 -0.69 -1.24; O -1.25 0.78 -1.24; Ti -0.42 -0.73 -2.51; O -1.21 -2.10 -1.27; O 1.26 2.19 -1.26; Ti 2.23 0.81 -2.33; Ti -0.41 2.33 -2.33; N 0.46 0.80 -3.55; Ti 2.20 -2.20 -2.29; Ti -3.00 0.81 -2.29; O 1.31 -3.66 -1.32; O -3.83 -0.69 -1.32"}, "other site 1": {"energy_over_the_lowest_site_eV": 0.239, "nearest_neighbours_A": "3 O at 1.99, 1 Ti at 2.49", "height_over_the_clean_slab's_outermost_atom_A": 1.27, "most_displaced_atom_of_the_slab": "Ti, by 0.29 Å", "adatom's_Bader_charge_e": 1.44, "adatom's_Hirshfeld_moment_muB": 2.67, "cell's_moment_muB": 2.92, "change_in_the_work_function_eV": -1.65, "atoms_around_the_adatom_A": "V 0.00 0.00 0.00; O -0.81 1.41 -1.15; O 1.62 0.00 -1.15; O -0.81 -1.41 -1.15; Ti 0.00 0.00 -2.49; O 1.71 2.95 -1.24; O -3.41 0.00 -1.24; O 1.71 -2.95 -1.24; Ti -2.59 1.52 -2.21; Ti -0.02 3.00 -2.21; Ti 2.61 1.49 -2.20; Ti -2.59 -1.52 -2.21; Ti 2.61 -1.49 -2.21; Ti -0.02 -3.01 -2.21; N -1.75 0.00 -3.48; N 0.88 1.52 -3.48; N 0.88 -1.52 -3.48"}}, "clean_surface": {"work_function_eV": {"r²SCAN+rVV10": 5.64, "rev-vdW-DF2": 5.91, "RPBE": 5.61}, "top_layer's_d_band_centre_from_the_Fermi_level_eV": {"r²SCAN+rVV10": {"Ti": 0.68}}}, "free_atom": {"moment_muB": {"r²SCAN+rVV10": 5.0, "rev-vdW-DF2": 5.0, "RPBE": 5.0}, "has_fractional_occupations_in": ["rev-vdW-DF2"], "note": "Each is that method's lowest state, while the real atom has 3 unpaired electrons (by ASE's table)."}, "notes_on_the_results": {"doubts": ["The methods give the adatom unlike spins at its lowest site, with 2.6 μB in r²SCAN+rVV10, 0.0 μB in rev-vdW-DF2 and 1.8 μB in RPBE."]}, "run_times": ["r²SCAN+rVV10 relaxation of a clean slab (108 atoms): 578 s on 16 vCPUs (AMD EPYC).", "search for sites and paths on the learned potential PET-MAD-S v1.6.0 (109 atoms): 145 s on 8 vCPUs (AMD EPYC).", "r²SCAN+rVV10 single points that steer the search in the DFT code, 4 runs (109 atoms): 13 to 18 s each on one H100.", "search for sites and paths on the learned potential PET-MAD-S v1.6.0, corrected to the DFT points so far (109 atoms): 416 s on 8 vCPUs (AMD EPYC).", "r²SCAN+rVV10 points that settle a minimum, and its search for lower states, in the DFT code, 2 runs (109 atoms): 41 to 82 s each on one H100.", "r²SCAN+rVV10 points that settle a saddle, and its search for lower states, in the DFT code (109 atoms): 68 s on one H100.", "search for sites and paths on the learned potential PET-OMat-S v1.0.0, corrected to the DFT points so far, 2 runs (109 atoms): 114 to 228 s each on 8 vCPUs (AMD EPYC, Intel Xeon).", "r²SCAN+rVV10 single point of a clean slab, with the search for lower states, in the DFT code (108 atoms): 621 s on 16 vCPUs (AMD EPYC).", "r²SCAN+rVV10 states of a free atom in the DFT code (1 atoms): 83 s on 8 vCPUs (AMD EPYC).", "r²SCAN+rVV10 single points for the adatom's vibrations in the DFT code, 2 runs (109 atoms): 55 to 64 s each on one H100.", "rev-vdW-DF2 relaxation of a clean slab, 2 runs (108 atoms): 31 to 286 s each on 16 vCPUs (AMD EPYC).", "rev-vdW-DF2 single point of a clean slab, with the search for lower states, in the DFT code (108 atoms): 261 s on 16 vCPUs (AMD EPYC).", "rev-vdW-DF2 states of a free atom in the DFT code (1 atoms): 82 s on 8 vCPUs (AMD EPYC).", "rev-vdW-DF2 points that settle a minimum, and its search for lower states, in the DFT code, 2 runs (109 atoms): 51 to 90 s each on one H100.", "rev-vdW-DF2 points that settle a saddle, and its search for lower states, in the DFT code (109 atoms): 53 s on one H100.", "RPBE relaxation of a clean slab, 2 runs (108 atoms): 24 to 261 s each on 16 vCPUs (AMD EPYC).", "RPBE single point of a clean slab, with the search for lower states, in the DFT code (108 atoms): 226 s on 16 vCPUs (AMD EPYC).", "RPBE states of a free atom in the DFT code (1 atoms): 34 s on 8 vCPUs (AMD EPYC).", "RPBE points that settle a minimum, and its search for lower states, in the DFT code, 2 runs (109 atoms): 32 to 55 s each on one H100.", "RPBE points that settle a saddle, and its search for lower states, in the DFT code (109 atoms): 63 s on one H100."]}